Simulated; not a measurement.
{"formula": "Ni3Mn2W(PO4)6", "space_group": "P1", "property": "refractive index and optical absorption", "method": {"name": "r²SCAN+U by independent particles, moved to HSE06's gap, without excitons, local fields, phonons or spin–orbit coupling", "program": "dft", "known_error": "Our tests don't cover a spectrum that fails its checks."}, "notes": ["HSE06 can hold up moments and open a false gap in a compound that is really a metal, as many with one d electron or a mixed valence are.", "Coordinates of k are in the reciprocal axes of the conventional cell.", "The remaining notes are on the crystal's structure and ground state.", "In our tests on oxides, the gap in r²SCAN with a U missed measured ones by 0.5 eV on average, and was about as often too wide as too narrow.", "r²SCAN+U can choose the wrong magnetic order, or give one to a crystal that really has none.", "With a U, an order of the d orbitals can distort a crystal far more than it really does."], "caution": "Some of these results are doubtful; see the notes after them.", "values": {"refractive_index_at_589_nm": null, "onset_of_direct_absorption_at_1_per_μm_eV": null}, "structure": {"cell": {"a": 8.4, "b": 8.438, "c": 8.56, "alpha": 118.81, "beta": 91.17, "gamma": 118.85}, "sites": [["Ni", "1a", 0, 0, 0], ["Ni", "1a", 0.2219, 0.5798, 0.7877], ["Ni", "1a", 0.7209, 0.5786, 0.2893], ["Mn", "1a", 0.3571, 0.3052, 0.6644], ["Mn", "1a", 0.8566, 0.2879, 0.1409], ["W", "1a", 0.5055, 0.0022, 0.4991], ["P", "1a", 0.1081, 0.7882, 0.603], ["P", "1a", 0.3103, 0.4933, 0.1032], ["P", "1a", 0.41, 0.0798, 0.1753], ["P", "1a", 0.6184, 0.781, 0.6887], ["P", "1a", 0.8272, 0.4941, 0.8946], ["P", "1a", 0.9115, 0.0811, 0.387], ["O", "1a", 0.0701, 0.9277, 0.7645], ["O", "1a", 0.1026, 0.2571, 0.5456], ["O", "1a", 0.1123, 0.3433, 0.1059], ["O", "1a", 0.1743, 0.661, 0.627], ["O", "1a", 0.2533, 0.1137, 0.1603], ["O", "1a", 0.2738, 0.9592, 0.5673], ["O", "1a", 0.2966, 0.4645, 0.9121], ["O", "1a", 0.3706, 0.7332, 0.2645], ["O", "1a", 0.3732, 0.864, 0.0302], ["O", "1a", 0.4472, 0.1202, 0.3814], ["O", "1a", 0.455, 0.6113, 0.7099], ["O", "1a", 0.4635, 0.4676, 0.1523], ["O", "1a", 0.5361, 0.8823, 0.6209], ["O", "1a", 0.6129, 0.2586, 0.1971], ["O", "1a", 0.6181, 0.2934, 0.7326], ["O", "1a", 0.6846, 0.6708, 0.5378], ["O", "1a", 0.7436, 0.0933, 0.467], ["O", "1a", 0.7713, 0.9815, 0.8783], ["O", "1a", 0.8135, 0.4557, 0.0566], ["O", "1a", 0.8386, 0.6952, 0.9426], ["O", "1a", 0.8636, 0.8584, 0.3135], ["O", "1a", 0.8959, 0.1216, 0.2312], ["O", "1a", 0.9512, 0.6135, 0.4076], ["O", "1a", 0.9729, 0.4585, 0.8175]], "relaxed_in": "r²SCAN+U (U = 2.4 eV on Ni, 1.7 eV on Mn and 3 eV on W)", "starting_structure": "a calculated one from the Materials Project"}, "ground_state": {"method": "r²SCAN+U", "program": "dft", "energy_above_hull_meV_per_atom": 110, "magnetic_order": "ferromagnetic"}, "notes_on_the_results": {"notes": ["The unshifted direct gap is under 0.15 eV. The dipoles grow as one over that gap, and a shift doesn't shrink them, so the absorption near the edge can be far too high. So none of the figures in these notes is given as a value.", "Optical spectrum by independent particles, in the DFT code with r²SCAN+U, without excitons, local fields, phonons or spin–orbit coupling. Every transition is moved up by 0.46 eV, which makes the least direct gap 0.60 eV, as in HSE06. The band gap in HSE06 is 0.57 eV, and without phonons nothing is absorbed between the two.", "The transition across r²SCAN+U's least direct gap, at a point near k = (0.39, −0.29, 0.45), is weak: its Kane energy 2|p|²/m is 0.07 eV, as a mean over polarisations. No transition at that point up to 3.0 eV higher has a mean Kane energy of 1 eV. But absorption is strong just above that gap, from transitions at other k-points, so this one doesn't describe the edge, which is given no Kane energy.", "Averaged over polarisations, absorption reaches 1 per μm (10⁴ cm⁻¹) at 0.60 eV, which is 0.04 eV above the band gap of 0.57 eV, and 10 per μm at 0.65 eV. At 589 nm (2.10 eV) it is 9.1 per μm.", "Up to 8 eV, the mean ε₂, smoothed by 0.1 eV, has peaks of 15 at 0.8 eV, 2.5 at 3.8 eV and 1.4 at 5.3 eV.", "With the ions held, the mean permittivity is 9.44 in the static limit, for a long-wave index of 3.07 and a birefringence of 1.530. At 589 nm the mean refractive index is 1.46 (1.12 at 31° from c, 1.47 at 44° from a and 1.78 at 51° from b), with a birefringence of 0.659. That photon's energy lies above the direct gap, so the index there is the real part of a complex one, and can change fast with the wavelength. The mean index rises by 0.1092 from 656 to 486 nm, for an Abbe number of 4.1, which doesn't count, since the crystal absorbs at or near those wavelengths.", "Sunlight (AM1.5G) offers 63.9 mA/cm² above the band gap of 0.57 eV, of which a film 500 nm thick on a mirror, with no reflection at its front, absorbs 62.0. With only the radiative loss of a perfect absorber with that gap, the film's efficiency would be 17.2%.", "The shift exceeds the gap that it corrects, so the strength of the absorption near the edge is uncertain. In a magnet one shift for all transitions is crude, and those within an ion's own shell, which colour many such crystals, are missing. If p, d or f levels of W form a band edge, spin–orbit coupling mixes them, which can brighten a weak or forbidden transition, though not one that parity forbids.", "The remaining notes are on the crystal's structure and ground state.", "The crystal's relaxation began in space group R3 with 36 atoms in the primitive cell, and didn't keep that symmetry.", "The ground state's band edges weren't searched for again with spin–orbit coupling, so its gap with that may be too wide."]}, "run_times": {"this_property": ["HSE06 single point with band energies, 5 runs (36 atoms, 3×3×3 k-mesh, spin-polarised): from 2.7 min (bands at 11 k-points) to 3.2 min (bands at 15 k-points) on 32 vCPUs (AMD EPYC), summing to 15 min.", "PBEsol+U single point, 2 runs (36 atoms, 8 k-points, spin-polarised): 27 to 34 s each on 4 vCPUs (AMD EPYC).", "PBEsol+U search for the lowest filling of the orbitals (36 atoms, 8 k-points, spin-polarised, light settings): 4.4 min on 4 vCPUs (AMD EPYC).", "r²SCAN+U single point with independent-particle optics (36 atoms, 5×5×5 k-mesh, 272 bands, k·p interpolation between the k-points, spin-polarised): 7.5 min on 16 vCPUs (AMD EPYC).", "r²SCAN+U single point with independent-particle optics (36 atoms, 5×5×5 k-mesh, 1 k-point for the optics, 71 empty bands, spin-polarised): 6.7 min on 16 vCPUs (AMD EPYC).", "Together these used 12 vCPU-hours."]}}